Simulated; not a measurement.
{"formula": "Y6NiCu2", "space_group": "Immm", "property": "plasma frequency and Fermi velocity", "method": {"name": "r²SCAN", "program": "The DFT code and BoltzTraP2 26.3.1", "known_error": "In our tests on 28 metals, its plasma frequencies missed the measured ones by 13% in the median and were mostly too high, most of all in the magnets Fe and FeSn, at 1.7 and 2.6 times the measured."}, "notes": ["BoltzTraP2 interpolated the bands from 1530 irreducible k-points. The sums over the Fermi surface are at 300 K, without spin–orbit coupling. The plasma frequency is Drude's, unscreened. All electrons are taken to have one mean free path λ, which isn't calculated. Correlations that make electrons heavier are left out.", "These are the figures of the magnetic order that is given, and can change much with that order.", "The remaining notes are on the crystal's structure and ground state.", "r²SCAN can give a metal moments that are too large, or that the real one lacks, and can choose the wrong order."], "structure": {"cell": {"a": 9.638, "b": 9.557, "c": 9.633}, "sites": [["Y", "8l", 0, 0.3282, 0.3012], ["Y", "8m", 0.1735, 0, 0.2568], ["Y", "8n", 0.1815, 0.2605, 0], ["Ni", "2a", 0, 0, 0], ["Ni", "2d", 0.5, 0, 0.5], ["Cu", "4e", 0.3483, 0, 0], ["Cu", "4h", 0, 0.1184, 0.5]], "relaxed_in": "r²SCAN", "starting_structure": "a calculated one from the Alexandria database"}, "values": {"plasma_frequency_eV": 1.79, "rms_fermi_velocity_1e5_m_per_s": 1.86, "resistivity_times_mean_free_path_1e-16_ohm_m2": 30.9, "lowest_plasma_frequency_eV": 1.47, "highest_plasma_frequency_eV": 1.98, "resistivity_times_mean_free_path_along_best_axis_1e-16_ohm_m2": 26.9, "resistivity_times_mean_free_path_along_worst_axis_1e-16_ohm_m2": 44.1, "spin_polarisation_of_current_percent": -1}, "ground_state": {"method": "r²SCAN", "program": "dft", "energy_above_hull_meV_per_atom": 68, "magnetic_order": "ferromagnetic"}, "notes_on_the_results": {"notes": ["The plasma frequency is 1.98 eV along c, 1.89 along b and 1.47 along a, with a root mean square of 1.79.", "The resistivity times λ is 26.9 × 10⁻¹⁶ Ω m² along b, 27.0 along c and 44.1 along a, with a harmonic mean of 30.9.", "The mean plasma frequency is 1.26 eV for the majority spin and 1.28 eV for the minority spin, which add in squares. In these sums the two spins have 0.41 and 0.46 states per eV and atom, with root-mean-square velocities of 1.91 and 1.82 × 10⁵ m/s. With one relaxation time, the current's spin polarisation is 1%, in favour of the minority spin."]}, "run_times": {"this_property": ["r²SCAN single point with band energies, 13 runs (18 atoms, 192 k-points, spin-polarised): from 62 s (bands at 38 k-points) to 3.7 min (bands at 216 k-points) on 16 vCPUs, summing to 34 min.", "BoltzTraP2, band interpolation and Boltzmann transport, 5 runs (18 atoms): from 5 s (22 bands, 89 irreducible k-points) to 17 s (22 bands, 1,530 irreducible k-points) on 4 vCPUs (AMD EPYC), summing to 43 s.", "Together these used 9.2 vCPU-hours."]}}